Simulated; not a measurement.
{"formula": "Fe3O2F4", "space_group": "C2/m", "property": "electric field gradients and quadrupole couplings", "method": {"name": "r²SCAN+U (U = 2.5 eV on Fe)", "program": "dft", "known_error": "In our tests on 74 crystals, none a known magnet or with a U, 83 quadrupole couplings lay typically 10% from the measured ones, but small ones can be far off, and in four salts with nearly degenerate d orbitals Fe's Mössbauer splittings were mostly 1.6 to 3 times too large."}, "notes": ["The gradients are for atoms at rest. Vzz is the tensor's principal value of largest size. A coupling is the size of eQVzz/h, for the isotope's tabulated quadrupole moment Q (Stone, IAEA, INDC(NDS)-0833, 2021). A site's number counts its element's sites in the structure's order.", "The gradients are those of the magnetic state, whose order, uneven filling of the orbitals or slight distortion can give a site a gradient or an asymmetry that the structure's symmetry forbids. Where it makes a site's atoms differ, the largest is given. An NQR line leaves out the hyperfine field of that order, which would split it.", "The remaining notes are on the crystal's structure and ground state.", "In our tests on five chlorides and bromides, the gap in r²SCAN with a U was up to 1.5 eV too narrow. We have tested no fluoride, whose gap may be several eV too narrow.", "r²SCAN+U can choose the wrong magnetic order, or give one to a crystal that really has none."], "caution": "Some of these results are doubtful; see the notes after them.", "structure": {"cell": {"a": 6.453, "b": 6.912, "c": 9.169, "beta": 90.58}, "sites": [["Fe", "2a", 0, 0, 0], ["Fe", "2d", 0, 0.5, 0.5], ["Fe", "4i", 0.0143, 0, 0.6558], ["Fe", "4i", 0.4687, 0, 0.8337], ["O", "4i", 0.175, 0, 0.832], ["O", "4i", 0.2043, 0, 0.496], ["F", "4g", 0, 0.2898, 0], ["F", "4i", 0.2161, 0, 0.1671], ["F", "8j", 0.0038, 0.2966, 0.3405]], "relaxed_in": "r²SCAN+U (U = 2.5 eV on Fe)", "starting_structure": "a calculated one from the Materials Project"}, "values": {"sites": {"Fe1": {"Vzz_1e21_V_per_m2": -14.0, "asymmetry": 0.43}, "Fe2": {"Vzz_1e21_V_per_m2": -13.6, "asymmetry": 0.12}, "Fe3": {"Vzz_1e21_V_per_m2": -10.7, "asymmetry": 0.51}, "Fe4": {"Vzz_1e21_V_per_m2": 12.0, "asymmetry": 0.08}, "O1": {"Vzz_1e21_V_per_m2": -4.43, "asymmetry": 0.11, "Vzz_axis": "along b", "isotope": "17O", "quadrupole_coupling_size_MHz": 2.74, "highest_NQR_line_MHz": 0.821}, "O2": {"Vzz_1e21_V_per_m2": -5.1, "asymmetry": 0.43, "Vzz_axis": "along b", "isotope": "17O", "quadrupole_coupling_size_MHz": 3.16, "highest_NQR_line_MHz": 0.916}, "F1": {"Vzz_1e21_V_per_m2": 7.53, "asymmetry": 0.86}, "F2": {"Vzz_1e21_V_per_m2": -7.11, "asymmetry": 0.44}, "F3": {"Vzz_1e21_V_per_m2": -8.3, "asymmetry": 0.87}}}, "ground_state": {"method": "r²SCAN+U", "program": "dft", "energy_above_hull_meV_per_atom": 40, "magnetic_order": "ferrimagnetic"}, "notes_on_the_results": {"notes": ["By Löwdin's projections, O1's p orbital along the axis of Vzz holds 1.81 electrons, and the two across it 1.71 each on average; O2's p orbital along the axis of Vzz holds 1.80 electrons, and the two across it 1.69 each on average. These counts move charge from anions to cations, so they compare only between sites with like neighbours, and to about 0.03 electron. In our tests an imbalance of under 0.2 electron followed the gradient poorly.", "Where the asymmetry is near 1, Vzz's sign and axis say little.", "The remaining notes are on the crystal's structure and ground state.", "The electrons with a U may settle in several states, and this is the lowest that a search found in this cell."]}, "run_times": {"this_property": ["r²SCAN+U single point with electric field gradients (18 atoms, 192 k-points, spin-polarised): 22 s on 16 vCPUs (AMD EPYC).", "r²SCAN+U single point (18 atoms, 192 k-points, spin-polarised): 41 s on 16 vCPUs (AMD EPYC).", "Together these used 17 vCPU-minutes."]}}